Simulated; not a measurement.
{"formula": "ZrO2", "space_group": "P2_1/c", "property": "point defect", "of": {"defect": "interstitial H"}, "method": {"name": "HSE06 supercell at one k-point, with the atoms held where r²SCAN left them after a search in PBEsol, and corrected for its size", "program": "VASP 6.6.1, with our DFT code for the band gap and the permittivities, and pydefect 0.10.1 for the correction", "known_error": "Hydrogen's levels were 0.09 eV from measured ones on average in eight semiconductors, though in wide gaps it came out deep where a shallow state is also seen."}, "notes": ["Charges from +1 to −1 were calculated, in a supercell of 72 atoms whose images lie 9.6 Å apart. There, at one mean-value k-point, away from Γ, VASP relaxed 13 defect structures with PBEsol, and then, with r²SCAN, the best at each charge that the defect held. A relaxation stops, often at its first step in the second functional, once it is predicted to gain under 4 meV more in the first or 8 meV in the second, and that gain is counted. One that runs out of steps may have up to 50 meV left. The size correction (after Kumagai and Oba) uses a static permittivity of 17 to 23 by axis.", "Only its likeliest places were calculated, so a lower one may have been missed. Only the nearest neighbours are listed, so longer bonds may be left out.", "The remaining notes are on the crystal's structure and ground state.", "The gap in r²SCAN is typically 20 to 30% too narrow, by our tests."], "caution": "Some of these results are doubtful; see the notes after them.", "structure": {"cell": {"a": 5.154, "b": 5.226, "c": 5.331, "beta": 99.41}, "sites": [["Zr", "4e", 0.2239, 0.0421, 0.2903], ["O", "4e", 0.0503, 0.7573, 0.0222], ["O", "4e", 0.4311, 0.1671, 0.6554]], "relaxed_in": "r²SCAN", "starting_structure": "a calculated one from the Open Quantum Materials Database"}, "values": {"host_band_gap_eV": 5.21, "stable_charges": [1, -1], "transition_levels": [{"charges": "+1/-1", "above_valence_band_eV": 4.0, "below_conduction_band_eV": 1.2}]}, "ground_state": {"method": "r²SCAN", "program": "our DFT code", "energy_above_hull_meV_per_atom": 0, "magnetic_order": "none"}, "notes_on_the_results": {"notes": ["VASP then ran HSE06 on three of the defect's structures and on the perfect cell, with the atoms held. Those are the states that were stable in r²SCAN or might become so, and the hybrid hasn't tested any other charge. The valence-band top is the perfect cell's highest level, moved by r²SCAN's step from its k-point to the true top, and the gap of 5.2 eV is HSE06's by our DFT code.", "As the Fermi level rises through the gap, the defect's charge goes from +1 to −1. (+1/−1) lies 4.00 eV above the valence-band top and 1.20 eV below the conduction-band bottom. It takes more than one electron at once (negative U), and there the charge 0 lies 1.01 eV higher.", "Counting from the valence-band top, the study from r²SCAN's energies, in the same gap, has (+1/−1) at 3.91 eV.", "At a charge of +1, it has 1 O at 0.98 Å. At a charge of −1, it has 3 Zr at 2.01 to 2.36 Å and 4 O at 2.14 to 2.30 Å.", "HSE06 often makes so wide a gap too narrow, by a few tenths of an eV or, in the widest, by over 2 eV, so levels may lie further from one edge or both than is given, and one just inside the true gap may be missed.", "The remaining notes are on the crystal's structure and ground state.", "The crystal's relaxation moved far from the starting structure."]}, "run_times": {"this_property": ["Our DFT code, r²SCAN single point (12 atoms, 72 k-points): 22 s on 4 vCPUs (Intel Xeon).", "Our DFT code, HSE06 single point with band energies (12 atoms, 40 k-points, bands at 3 k-points): 31 s on 16 vCPUs (AMD EPYC).", "Our DFT code, r²SCAN single point with band energies (12 atoms, 126 k-points, bands at 4 k-points): 12 s on 4 vCPUs (Intel Xeon).", "Our DFT code, r²SCAN DFPT Γ-point phonons, permittivity and Born charges with their ground state (12 atoms, 72 k-points, further k-points of its own for the field's response): 23 s on 16 vCPUs (AMD EPYC).", "pydefect, finite-size charge corrections, 23 runs: 2 to 4 s each on 4 vCPUs, summing to 68 s.", "Its runs, timed or not, include those on the perfect crystal, and the semilocal search for the defect's structures."]}}